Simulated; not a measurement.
{"formula": "La2NI3", "space_group": "C2/m", "property": "Bader charges", "method": {"name": "r²SCAN+rVV10, with Bader's analysis of the density", "program": "our DFT code", "known_error": "In our tests on over 100 crystals, our DFT code's and VASP's mean charges of an element differed by 0.01 e in the median, and by about 0.3 e at most, in perchlorates, where our DFT code's match a calculation with all the electrons."}, "notes": ["Sites are numbered by element in the order of the structure's list, and are given only where an element's atoms differ by 0.05 e or more.", "A Bader charge is not an oxidation state: in a salt it's usually smaller, and in an alloy it also counts how the atoms share the space.", "Our own script averages the atoms' charges, and gives any maximum of the density on a bond between two like atoms of a non-metal or metalloid to those atoms.", "The values leave out spin–orbit coupling.", "The remaining notes are on the crystal's structure and ground state.", "The gap of a halide in r²SCAN+rVV10 is typically 25 to 35% too narrow, by our tests.", "With spin–orbit coupling a gap in r²SCAN+rVV10 is usually too narrow, so it needn't be nearer the real one than the gap without."], "caution": "The crystal's structure or ground state is in some doubt; see the notes after the results.", "structure": {"cell": {"a": 18.654, "b": 4.188, "c": 12.061, "beta": 120.65}, "sites": [["La", "4i", 0.0777, 0, 0.4548], ["La", "4i", 0.37, 0, 0.2221], ["N", "4i", 0.069, 0, 0.646], ["I", "4i", 0.1609, 0, 0.014], ["I", "4i", 0.2708, 0, 0.379], ["I", "4i", 0.4518, 0, 0.7718]], "relaxed_in": "r²SCAN+rVV10", "starting_structure": "a calculated one from the Open Quantum Materials Database"}, "values": {"mean_charges_e": {"La": 1.84, "N": -1.72, "I": -0.65}, "charges_of_unlike_sites_e": {"La1": 1.8, "La2": 1.89}, "mean_basin_volumes_Å3": {"La": 22.3, "N": 19.4, "I": 46.0}}, "ground_state": {"method": "r²SCAN+rVV10", "program": "our DFT code", "energy_above_hull_meV_per_atom": 55, "magnetic_order": "none"}, "notes_on_the_results": {"notes": ["The remaining notes are on the crystal's structure and ground state.", "The crystal lies 55 meV per atom above another structure of this formula, one built by analogy with a form of Gd₂NBr₃, in space group P-1."]}, "run_times": {"this_property": ["Our DFT code, r²SCAN+rVV10 single point with Bader charges (12 atoms, 108 k-points): 22 s on 16 vCPUs (Intel Xeon)."]}}